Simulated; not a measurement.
{"formula": "Cu3Mo2O9", "space_group": "P-1", "property": "relaxed structure and formation energy", "method": {"name": "r²SCAN", "program": "dft", "known_error": "On oxides and halides in our tests, it missed measured formation enthalpies by 0.07 eV per atom and volumes by 1% on average. Its competing phases and elements may have used one too. Put on one zero, their energies agreed within 0.13 meV per atom in nine of ten, but about one magnetic run in fifty ended in another state."}, "notes": ["The hull is built from a list of measured and predicted phases of these elements, in the same method. Most of those were relaxed by a learned potential and then loosely by DFT, which in a few left the potential's cell as it was.", "In our tests the cohesive energies of 22 transition metals missed by 0.4 eV per atom on average, and a compound carries its elements' errors in proportion.", "A label such as Cu1 counts that element's sites, in the structure's order.", "The formation energy is relative to fcc Cu, bcc Mo and O₂ molecules.", "Its gap is called direct or indirect in the zone of the magnetic cell, which is twice as large as the crystal's primitive cell and folds its bands.", "r²SCAN can choose the wrong magnetic order, or give one to a crystal that really has none."], "caution": "Some of these results are doubtful; see the notes after them.", "structure": {"cell": {"a": 7.274, "b": 7.779, "c": 8.066, "alpha": 66.25, "beta": 89.92, "gamma": 66.55}, "sites": [["Cu", "2i", 0.0692, 0.1536, 0.4751], ["Cu", "2i", 0.1311, 0.7847, 0.9085], ["Cu", "2i", 0.2895, 0.905, 0.2689], ["Mo", "2i", 0.2042, 0.285, 0.8125], ["Mo", "2i", 0.4381, 0.3292, 0.2921], ["O", "2i", 0.0288, 0.0185, 0.3346], ["O", "2i", 0.1224, 0.5398, 0.7856], ["O", "2i", 0.0925, 0.2896, 0.6177], ["O", "2i", 0.1371, 0.127, 0.0226], ["O", "2i", 0.2565, 0.5941, 0.1626], ["O", "2i", 0.3073, 0.1704, 0.3592], ["O", "2i", 0.3885, 0.7598, 0.8407], ["O", "2i", 0.4232, 0.6969, 0.5133], ["O", "2i", 0.4686, 0.1777, 0.8273]], "relaxed_in": "r²SCAN", "before_relaxation": {"source": "a calculated one from the Materials Project", "space_group": "P-1", "cell": {"a": 7.43, "b": 7.796, "c": 8.082, "alpha": 66.35, "beta": 88.96, "gamma": 66.17}, "sites": [["Cu", "2i", 0.0808, 0.1476, 0.4726], ["Cu", "2i", 0.1282, 0.7932, 0.9113], ["Cu", "2i", 0.2921, 0.8897, 0.2644], ["Mo", "2i", 0.2058, 0.2832, 0.8149], ["Mo", "2i", 0.4346, 0.3339, 0.291], ["O", "2i", 0.0306, 0.0098, 0.3347], ["O", "2i", 0.1122, 0.5389, 0.7967], ["O", "2i", 0.1175, 0.2898, 0.6074], ["O", "2i", 0.1346, 0.1101, 0.0185], ["O", "2i", 0.2532, 0.6036, 0.1677], ["O", "2i", 0.3084, 0.1689, 0.3444], ["O", "2i", 0.3834, 0.7516, 0.8414], ["O", "2i", 0.4362, 0.697, 0.5069], ["O", "2i", 0.4698, 0.1864, 0.8402]]}}, "values": {"formation_energy_eV_per_atom": -1.522, "energy_above_hull_meV_per_atom": 2, "cohesive_energy_eV_per_atom": 4.99, "band_gap_eV": 1.26, "gap_is_direct": true, "least_direct_gap_eV": 1.26, "density_g_per_cm3": 4.65, "volume_Å3_per_atom": 13.44, "magnetic_order": "antiferromagnetic", "kind_of_order_is_decided_in_this_method": true, "net_moment_μB_per_formula_unit": 0.0, "dimensions_of_bonding": 3, "is_polar": false, "nearest_neighbours_Å": {"Mo–O": 1.74, "Cu–O": 1.9}, "neighbours": {"Cu1": "5 O (4 at 1.90 to 1.99 and 1 at 2.32 Å)", "Cu2 and Cu3": "5 O (4 at 1.90 to 1.97 and 1 at 2.50 Å) [distorted CuO₅ square pyramid; more O from 2.96 Å]", "Mo1 and Mo2": "4 O at 1.74 to 1.85 Å [MoO₄ tetrahedron]", "O1": "4 Cu (2 at 1.92, 1 at 1.93 and 1 at 1.94 Å)", "O2": "1 Mo at 1.74 Å and 2 Cu at 2.32 and 2.50 Å", "O3, O5, O7, O8 and O9": "1 Mo at 1.75 to 1.78 Å and 1 Cu at 1.90 to 1.93 Å (Mo–O–Cu 138 to 154°)", "O4": "1 Mo at 1.85 Å and 2 Cu at 1.96 and 1.97 Å", "O6": "1 Mo at 1.77 Å and 2 Cu at 1.99 and 2.50 Å"}, "shortest_distances_of_other_pairs_Å": {"Cu–Cu": 2.83, "Cu–Mo": 3.37}, "lowest_mixture_of_other_formulas": [{"formula": "CuMoO4", "space_group": "P-1", "share_of_atoms": 0.857, "formation_energy_eV_per_atom": -1.65, "structure_is_from": "the Materials Project"}, {"formula": "CuO", "space_group": "C2/c", "share_of_atoms": 0.143, "formation_energy_eV_per_atom": -0.771, "structure_is_from": "the Materials Project"}], "energy_above_that_mixture_meV_per_atom": 2}, "measured": ["Measured on Cu3Mo2O9 (Pna21): volume 13.74 Å³/atom (diffraction)."], "notes_on_the_results": {"notes": ["DFT reaches this structure both by itself and after a learned potential has taken the relaxation's first steps. No distortion of lower symmetry was looked for, except any that an order of spins or orbitals brings, so the crystal may be unstable against one.", "Through its 5 O, Cu1 shares edges with 3 Cu, and corners with 2 Cu (Cu–O–Cu 122 to 123°) and 3 Mo. Through their 5 O, Cu2 and Cu3 each share edges with 2 Cu, and corners with 1 Cu (Cu–O–Cu 122 to 123°) and 4 Mo. Through its 4 O, Mo1 shares corners with 6 Cu. Through its 4 O, Mo2 shares corners with 5 Cu.", "Another structure of this formula, one from the Materials Project in space group Pnma, lies 9 meV per atom above the crystal.", "Without a U, the gap in r²SCAN of a compound with moments on an open d shell can be several times too narrow."]}, "run_times": {"relaxation_and_ground_state": ["The learned potential PET-MAD, first guess at the structure, which DFT may not use (28 atoms): 17 s on 4 vCPUs (AMD EPYC).", "r²SCAN single point, 55 runs: from 9 s (28 atoms, 48 k-points, light settings) to 89 s (56 atoms, 72 k-points, spin-polarised) on 16 vCPUs, summing to 29 min.", "r²SCAN relaxation, 5 runs (spin-polarised): from 16 s (28 atoms, 3×3×3 k-mesh, 6 steps) to 51 s (56 atoms, 18 k-points, 7 steps) on 16 vCPUs (AMD EPYC), summing to 3.2 min.", "r²SCAN single point with band energies, 2 runs (56 atoms, 72 k-points, spin-polarised): 2.2 min (bands at 54 k-points) and 2.9 min (bands at 96 k-points) on 16 vCPUs (AMD EPYC).", "Together these used 10 vCPU-hours."]}}